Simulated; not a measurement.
{"formula": "Ca8IrGa2", "space_group": "C2/m", "property": "plasma frequency and Fermi velocity", "method": {"name": "r²SCAN", "program": "The DFT code and BoltzTraP2 26.3.1", "known_error": "In our tests on 28 metals, its plasma frequencies missed the measured ones by 13% in the median and were mostly too high, most of all in the magnets Fe and FeSn, at 1.7 and 2.6 times the measured."}, "notes": ["BoltzTraP2 interpolated the bands from 3946 irreducible k-points. The sums over the Fermi surface are at 300 K, without spin–orbit coupling. The plasma frequency is Drude's, unscreened. All electrons are taken to have one mean free path λ, which isn't calculated. Correlations that make electrons heavier are left out."], "structure": {"cell": {"a": 18.282, "b": 5.236, "c": 7.078, "beta": 107.77}, "sites": [["Ca", "4i", 0.0937, 0, 0.4208], ["Ca", "4i", 0.1553, 0, 0.9548], ["Ca", "4i", 0.2911, 0, 0.6981], ["Ca", "4i", 0.4722, 0, 0.1981], ["Ir", "2a", 0, 0, 0], ["Ga", "4i", 0.3168, 0, 0.2911]], "relaxed_in": "r²SCAN", "starting_structure": "a calculated one from the Alexandria database"}, "values": {"plasma_frequency_eV": 1.94, "rms_fermi_velocity_1e5_m_per_s": 2.39, "resistivity_times_mean_free_path_1e-16_ohm_m2": 33.7, "lowest_plasma_frequency_eV": 1.86, "highest_plasma_frequency_eV": 2.06, "resistivity_times_mean_free_path_along_best_axis_1e-16_ohm_m2": 30.3, "resistivity_times_mean_free_path_along_worst_axis_1e-16_ohm_m2": 38.2}, "ground_state": {"method": "r²SCAN", "program": "dft", "energy_above_hull_meV_per_atom": 46, "magnetic_order": "none"}, "notes_on_the_results": {"notes": ["The plasma frequency is 2.06 eV along b, 1.91 at 4° from [10−1] and 1.86 at 23° from the normal to the ab plane, with a root mean square of 1.94. On their own k-mesh, these sums have 0.74 states per eV and atom at the Fermi level.", "The resistivity times λ is 30.3 × 10⁻¹⁶ Ω m² along b, 33.5 along a and 38.2 normal to the ab plane, with a harmonic mean of 33.7."]}, "run_times": {"this_property": ["r²SCAN single point with band energies, 10 runs (11 atoms, 144 k-points): from 12 s (bands at 70 k-points) to 64 s (bands at 1,973 k-points) on 16 vCPUs (AMD EPYC), summing to 5.5 min.", "BoltzTraP2, band interpolation and Boltzmann transport, 4 runs (11 atoms, 5 bands): from 3 s (70 irreducible k-points) to 11 s (1,403 irreducible k-points) on 4 vCPUs (AMD EPYC), summing to 21 s.", "BoltzTraP2, band interpolation and Boltzmann transport (11 atoms, 5 bands, 3,946 irreducible k-points): 49 s on 32 vCPUs (AMD EPYC).", "Together these used 1.9 vCPU-hours."]}}